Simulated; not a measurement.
{"formula": "GdBiO4", "space_group": "P2_1/c", "property": "dielectric response", "method": {"name": "r²SCAN finite displacements for the vibrations and the Born charges, by forces and Berry phases, and HSE06 perturbation theory for the electronic permittivity, at 0 K, in its magnetic order", "program": "dft", "known_error": "In our tests of this method on magnetic insulators in which HSE06 gave a value, most of them with a U, the electronic permittivity was typically 5% from the measured one (12 crystals, whose mean errors reached 10%), and the static one typically 7% (15, many measured at room temperature, whose mean errors reached 21%)."}, "notes": ["Perturbation theory here doesn't take r²SCAN with spin, so the electronic permittivity is HSE06's, on the same structure.", "The indices and the reflectance, at normal incidence, hold well below the gap and above the vibrations, and the polarisability is by Clausius and Mossotti's relation. A single permittivity is a mean over directions, and the single index and the reflectance follow from the mean electronic permittivity. The principal indices are listed lowest first, and the birefringence is their spread.", "Tensors have x along a and y in the plane of a and b, and a Born tensor is that of the atom at its site's listed position, with a row for each direction of the field. An element's sites are numbered in the structure's order.", "The listed frequencies are harmonic, at Γ and transverse, with each degenerate set given once. Stability away from Γ wasn't calculated.", "The values leave out spin–orbit coupling.", "The remaining notes are on the crystal's structure and ground state.", "The gap in r²SCAN is typically 20 to 30% too narrow, by our tests.", "r²SCAN can choose the wrong magnetic order, or give one to a crystal that really has none."], "caution": "Some of these results are doubtful; see the notes after them.", "values": {"static_permittivity": 18.2, "electronic_permittivity": 4.96, "ionic_permittivity": 13.3, "refractive_index": 2.23, "principal_refractive_indices": [2.177, 2.225, 2.281], "birefringence": 0.104, "reflectance_below_the_gap": 0.145, "electronic_polarisability_Å3_per_formula_unit": 11.2, "static_permittivity_tensor": [[16.4, 0, 1.8], [0, 21.2, 0], [1.8, 0, 17.1]], "electronic_permittivity_tensor": [[4.91, 0, 0.22], [0, 4.95, 0], [0.22, 0, 5.03]], "born_charges_e": [{"site": "Gd", "mean": 4.16, "tensor": [[4.18, 0.46, 0.04], [-0.02, 4.39, 0.12], [0.03, -0.09, 3.92]]}, {"site": "Bi", "mean": 5.05, "tensor": [[4.68, -0.45, 0.15], [0.53, 5.06, -0.34], [0.04, 0.95, 5.43]]}, {"site": "O1", "mean": -2.5, "tensor": [[-2.91, 0.21, -0.25], [0.02, -2.44, 0.36], [-0.07, 0.34, -2.15]]}, {"site": "O2", "mean": -2.33, "tensor": [[-1.9, 0.29, -0.14], [0.33, -2.48, 0.46], [-0.17, 0.43, -2.6]]}, {"site": "O3", "mean": -2.24, "tensor": [[-1.49, -0.41, 0.23], [-0.4, -2.13, -0.16], [0.12, -0.03, -3.09]]}, {"site": "O4", "mean": -2.15, "tensor": [[-2.54, -0.7, -0.02], [-0.52, -2.39, -0.45], [0.04, -0.47, -1.51]]}], "infrared_active_frequencies_cm-1": [86, 101, 113, 124, 136, 145, 149, 151, 154, 179, 179, 215, 223, 233, 246, 268, 280, 311, 338, 357, 388, 394, 417, 439, 460, 492, 517, 543, 576, 589, 616, 625, 659], "permittivity_that_each_adds": [1.46, 0.48, 1.5, 0.38, 0.08, 1.18, 0.0, 0.18, 0.01, 0.76, 0.0, 0.47, 0.31, 0.34, 0.4, 0.9, 0.01, 1.32, 0.0, 0.94, 1.09, 0.02, 0.33, 0.27, 0.28, 0.26, 0.0, 0.02, 0.08, 0.16, 0.02, 0.02, 0.01], "other_optical_frequencies_cm-1": [63, 72, 91, 97, 103, 115, 124, 126, 143, 145, 156, 180, 209, 230, 240, 251, 288, 290, 305, 325, 330, 363, 373, 397, 423, 430, 442, 470, 473, 503, 561, 561, 592, 594, 627, 645], "highest_polar_longitudinal_frequency_cm-1": 668}, "structure": {"cell": {"a": 7.776, "b": 5.505, "c": 7.778, "beta": 96.8}, "sites": [["Gd", "4e", 0.1356, 0.2311, 0.3881], ["Bi", "4e", 0.3392, 0.7276, 0.182], ["O", "4e", 0.1109, 0.5083, 0.1664], ["O", "4e", 0.1625, 0.0006, 0.115], ["O", "4e", 0.3301, 0.6007, 0.9272], ["O", "4e", 0.4214, 0.0987, 0.8188]], "relaxed_in": "r²SCAN", "starting_structure": "a guess, made by putting other elements into another crystal's structure, and relaxing or resizing it with learned potentials"}, "ground_state": {"method": "r²SCAN", "program": "dft", "energy_above_hull_meV_per_atom": 0, "magnetic_order": "antiferromagnetic", "kind_of_order_is_decided_in_this_method": false}, "notes_on_the_results": {"notes": ["Of the 13.3 that the ions add to the mean permittivity, 1.50 comes from the vibration at 113 cm⁻¹ (kinetic energy 50% O, 26% Gd and 25% Bi), 1.46 from that at 86 cm⁻¹ (77% Gd and 23% O) and 1.32 from that at 311 cm⁻¹ (94% O). The polar vibrations' mean frequency, weighted by what each adds and taken over inverse squares, is 155 cm⁻¹.", "The lowest optical vibration's kinetic energy is 55% Gd and 35% Bi, and the highest one's 98% O.", "Where the gap without exact exchange is narrow or closed, as it is here, HSE06's electronic permittivity can be far off.", "The structure's symmetry forbids piezoelectricity.", "For comparison, the crystal was relaxed again and calculated wholly in PBEsol. Its volume there is 1.1% smaller. Its gap on the k-mesh is then 0.76 eV. That gives a mean electronic permittivity of 6.73 and a static one of 20.8, with the lowest vibration at 63 cm⁻¹. That relaxation, and any run in PBEsol with phonons or Berry phases, count in this record's times, but not in its values.", "The remaining notes are on the crystal's structure and ground state.", "An estimate puts this formula's other structure higher. It rests on a stored DFT result in the DFT code's r²SCAN+rVV10, shifted by a fit to the scale of the DFT code's r²SCAN. Only the shift depends on a structure that a learned potential relaxed.", "The magnetic order is undecided, since the lowest states are too close to rank with confidence."]}, "run_times": {"this_property": ["r²SCAN finite-difference Γ-point phonons with their ground state (24 atoms, 72 k-points, spin-polarised): 29 min on 16 vCPUs (AMD EPYC).", "r²SCAN single point with Berry-phase polarisation, 37 runs (24 atoms, 175 k-points, spin-polarised): 55 to 99 s each on 16 vCPUs (AMD EPYC), summing to 53 min.", "HSE06 single point (24 atoms, 24 k-points, spin-polarised): 88 s on 16 vCPUs (AMD EPYC).", "HSE06 DFPT permittivity and Born charges with their ground state (24 atoms, 24 k-points, further k-points of its own for the field's response, spin-polarised): 14 min on 32 vCPUs (AMD EPYC).", "PBEsol single point (24 atoms, 32 k-points, spin-polarised): 28 s on 4 vCPUs (AMD EPYC).", "PBEsol single point, 2 runs (24 atoms, spin-polarised): 35 s (128 k-points) and 37 s (120 k-points) on 16 vCPUs (AMD EPYC).", "PBEsol relaxation (24 atoms, 54 k-points, spin-polarised, 6 steps): 36 s on 16 vCPUs (AMD EPYC).", "PBEsol single point with band energies, 2 runs (24 atoms, 120 k-points, spin-polarised): 39 s (bands at 11 k-points) and 1.7 min (bands at 127 k-points) on 16 vCPUs (AMD EPYC).", "PBEsol DFPT Γ-point phonons, permittivity and Born charges with their ground state (24 atoms, 72 k-points, further k-points of its own for the field's response, spin-polarised): 6.2 min on 16 vCPUs (AMD EPYC).", "Together these used 33 vCPU-hours."]}}